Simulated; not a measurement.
{"formula": "SmCoGa2", "space_group": "Cmmm", "property": "altermagnetism and spin splitting", "method": {"name": "r²SCAN", "program": "our DFT code", "known_error": "Its classing of a given order agreed with a second analysis for all 137 antiferromagnets in our tests, so it is as sure as the calculated order and structure."}, "notes": ["The class leaves out the moments of the 4f electrons that are held in the core, and so holds only while those have no order of their own.", "The remaining notes are on the crystal's structure and ground state.", "Sm is calculated as trivalent, with its 4f electrons held in the core, so their moment and levels are left out. Its PAW file is pslibrary's, regenerated with an added f projector that was set by agreement with VASP.", "r²SCAN puts the magnetic metals Cr, Fe and Co too low in energy beside many of their compounds, so one that has been made can seem unstable, most of all where that element is among its competing phases.", "r²SCAN can give a metal moments that are too large, or that the real one lacks, and can choose the wrong order."], "caution": "The crystal's structure or ground state is in some doubt; see the notes after the results.", "structure": {"cell": {"a": 4.115, "b": 17.623, "c": 4.092}, "sites": [["Sm", "4i", 0, 0.3557, 0], ["Co", "4j", 0, 0.0723, 0.5], ["Ga", "2a", 0, 0, 0], ["Ga", "2c", 0.5, 0, 0.5], ["Ga", "4j", 0, 0.2083, 0.5]], "relaxed_in": "r²SCAN", "starting_structure": "a calculated one from the Materials Project"}, "values": {"is_altermagnet_without_4f_moments": false, "largest_spin_moment_within_a_sphere_without_4f_moments_μB": 1.29}, "ground_state": {"method": "r²SCAN", "program": "our DFT code", "energy_above_hull_meV_per_atom": 67, "magnetic_order_without_4f_moments": "antiferromagnetic"}, "notes_on_the_results": {"notes": ["In the calculated order, spins are opposed in all of the Co–Co pairs at 2.55 Å. The real crystal's pattern can be another.", "It isn't an altermagnet, since a translation takes one spin's atoms to the other's, which makes the two spins' bands the same at every k-point. None of the orders that were searched is one.", "The remaining notes are on the crystal's structure and ground state.", "In its magnetic order, a distortion strains the crystal by up to 0.2% and shifts atoms by up to 0.01 Å, which is averaged out in the structure that is given."]}}